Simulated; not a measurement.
{"formula": "KSnI2Br", "space_group": "P2_1/m", "property": "relaxed structure and formation energy", "method": {"name": "r²SCAN+rVV10", "program": "our DFT code"}, "notes": ["A learned potential took the relaxation's first steps, and DFT finished it. No distortion of lower symmetry was looked for, except any that an order of spins or orbitals brings, so the crystal may be unstable against one.", "The values with spin–orbit coupling rest on a further run, with no atom moved. All the others leave it out. In our tests on six compounds, our DFT code and VASP differed by 0.01 eV per atom on average in the coupling's effect on the formation energy.", "The hull is built from a list of measured and predicted phases of these elements, in the same method. Most of those were relaxed by a learned potential and then loosely by DFT, which in a few left the potential's cell as it was.", "The formation energy is relative to bcc K, grey Sn, solid I₂ and solid Br₂.", "Our list of phases has no other structure of this formula, so none was compared.", "The gap of a halide in r²SCAN+rVV10 is typically 25 to 35% too narrow, by our tests."], "structure": {"cell": {"a": 5.947, "b": 8.598, "c": 8.525, "beta": 109.34}, "sites": [["K", "2e", 0.1816, 0.25, 0.3511], ["Sn", "2e", 0.4815, 0.25, 0.9567], ["I", "4f", 0.3435, 0.508, 0.7008], ["Br", "2e", 0.9325, 0.25, 0.9494]], "relaxed_in": "r²SCAN+rVV10", "before_relaxation": {"source": "a calculated one, made by putting other elements into a structure from the Materials Project or the Crystallography Open Database and relaxing it with the learned potential PET-OMat", "space_group": "P2_1/m", "cell": {"a": 6.089, "b": 8.952, "c": 8.769, "beta": 109.68}, "sites": [["K", "2e", 0.1857, 0.25, 0.366], ["Sn", "2e", 0.4959, 0.25, 0.9676], ["I", "4f", 0.357, 0.5091, 0.7138], ["Br", "2e", 0.9437, 0.25, 0.97]]}}, "values": {"formation_energy_eV_per_atom": -1.062, "energy_above_hull_meV_per_atom": 44, "cohesive_energy_eV_per_atom": 2.82, "band_gap_eV": 2.4, "gap_is_direct": false, "least_direct_gap_eV": 2.46, "density_g_per_cm3": 3.97, "volume_Å3_per_atom": 41.13, "magnetic_order": "none", "formation_energy_with_spin_orbit_eV_per_atom": -1.048, "band_gap_with_spin_orbit_eV": 2.31, "least_direct_gap_with_spin_orbit_eV": 2.37, "dimensions_of_bonding": 3, "is_polar": false, "nearest_neighbours_Å": {"Sn–Br": 2.7, "Sn–I": 3.03, "K–Br": 3.25}, "neighbours": {"K": "1 Br at 3.25 Å and 6 I (2 at 3.58, 2 at 3.65 and 2 at 3.66 Å)", "Sn": "2 Br at 2.70 and 3.25 Å and 4 I (2 at 3.03 and 2 at 3.45 Å)", "I": "2 Sn at 3.03 and 3.45 Å and 3 K (1 at 3.58, 1 at 3.65 and 1 at 3.66 Å)", "Br": "2 Sn at 2.70 and 3.25 Å and 1 K at 3.25 Å"}, "lowest_mixture_of_other_formulas": [{"formula": "SnI2", "space_group": "P3m1", "share_of_atoms": 0.6, "formation_energy_eV_per_atom": -0.523, "structure_is_by_analogy": true}, {"formula": "KBr", "space_group": "Fm-3m", "share_of_atoms": 0.4, "formation_energy_eV_per_atom": -1.979, "structure_is_from": "the Materials Project"}], "energy_above_that_mixture_meV_per_atom": 44}, "notes_on_the_results": {"notes": ["Through its 4 I and 2 Br, Sn shares edges with 2 Sn, and corners with 2 Sn (Sn–Br–Sn 178°). That count leaves out K.", "No moments survive from a start with parallel spins.", "The band gap is indirect, from a point near k = (0.5, 0.25, 0) to the zone-boundary point k = (0.5, 0, 0). At their nearest, the two edges' k-points lie 0.18 Å⁻¹ apart. The least direct gap lies at a point near k = (0.5, 0.17, 0). Here k is in the reciprocal axes of the conventional cell."], "on_the_method": {"known_error": "On compounds with a large volume per atom in our tests, it missed measured formation enthalpies by 0.06 eV per atom and volumes by 1.7% on average. Its competing phases and elements may have used any of our builds. Put on one zero, their energies agreed within 0.13 meV per atom in nine of ten, but about one magnetic run in fifty ended in another state."}}, "run_times": {"relaxation_and_ground_state": ["The learned potential PET-MAD, first guess at the structure, which DFT may not use (10 atoms): 9 s on 4 vCPUs (AMD EPYC).", "Our DFT code, r²SCAN+rVV10 single point, 2 runs (10 atoms): 12 s (20 k-points) and 17 s (24 k-points, spin-polarised) on 4 vCPUs (Intel Xeon).", "Our DFT code, r²SCAN+rVV10 relaxation, 2 runs (10 atoms): 15 s (24 k-points, 9 steps) and 17 s (108 k-points, 2 steps) on 16 vCPUs (Intel Xeon).", "Our DFT code, r²SCAN+rVV10 single point with band energies, 2 runs (10 atoms, 24 k-points): 11 s (bands at 69 k-points) and 11 s (bands at 31 k-points) on 16 vCPUs (Intel Xeon).", "Our DFT code, r²SCAN+rVV10+SOC single point with band energies (10 atoms, 20 k-points, bands at 14 k-points): 9 s on 16 vCPUs (AMD EPYC).", "Together these used 19 vCPU-minutes."]}}